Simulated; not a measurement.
{"formula": "V5W2Cr2", "space_group": "P-1", "property": "magnetic ground state among collinear orders", "method": {"name": "r²SCAN", "program": "dft", "known_error": "On metals of V to Ni other than oxides and halides in our tests, it told rightly whether a magnet has a net moment or is an antiferromagnet in 82 of 96, made strong magnets' net moments 14% too large on average, and gave moments to 13 of 22 that have no magnetic order. Its competing phases and elements may have used any of our builds. Put on one zero, their energies agreed within 0.13 meV per atom in nine of ten, but about one magnetic run in fifty ended in another state."}, "notes": ["The moments are spins alone, and a site's is that within a sphere whose radius is about 0.4 of its atom's shortest bond.", "A label such as V1 counts that element's sites, in the structure's order.", "The values with spin–orbit coupling rest on a further run, with no atom moved and the spins started along c. All the others leave it out.", "r²SCAN puts the magnetic metals Cr, Fe and Co too low in energy beside many of their compounds, so one that has been made can seem unstable, most of all where that element is among its competing phases.", "Plain r²SCAN's moments in the antiferromagnetic metals that we tested were about right where the measured ones are large, but 1 to 2 μB too high where those are about 2 μB or less. Plain r²SCAN also gives moments, small or large, to many metals that have no magnetic order."], "caution": "Some of these results are doubtful; see the notes after them.", "values": {"magnetic_order": "antiferromagnetic", "kind_of_order_is_decided_in_this_method": true, "net_moment_μB_per_formula_unit": 0.0, "site_moments_μB": {"V1": [0.76, -0.76], "V2": [0.62, -0.62], "V3": [0.38, -0.38], "W": [0.14, -0.14], "Cr": [1.8, -1.8]}, "with_spin_orbit": {"sizes_of_spin_moments_μB": {"V": {"from": 0.38, "to": 0.77}, "Cr": 1.8}}, "without_it_on_the_same_k_points": {"sizes_of_spin_moments_μB": {"V": {"from": 0.39, "to": 0.77}, "Cr": 1.81}}, "list_of_orders": [{"order": "the ground state's order (spins opposed in all of the Cr–Cr pairs at 2.50 Å and none of the V2–V2 pairs at 2.57 Å)", "energy_meV_per_magnetic_atom": -30}, {"order": "spins opposed in all of the Cr–Cr pairs at 2.50 Å and all of the V2–V2 pairs at 2.57 Å (0.6 μB on only 2/3 of the V)", "energy_meV_per_magnetic_atom": -18.5}, {"order": "no moments", "energy_meV_per_magnetic_atom": 0}]}, "structure": {"cell": {"a": 2.639, "b": 6.548, "c": 7.316, "alpha": 100.55, "beta": 89.84, "gamma": 97.43}, "sites": [["V", "1a", 0, 0, 0], ["V", "2i", 0.1087, 0.3342, 0.5506], ["V", "2i", 0.4448, 0.3295, 0.227], ["W", "2i", 0.224, 0.6717, 0.1158], ["Cr", "2i", 0.3356, 0.9959, 0.6594]], "relaxed_in": "r²SCAN", "starting_structure": "a calculated one from the Alexandria database"}, "ground_state": {"method": "r²SCAN", "program": "dft", "energy_above_hull_meV_per_atom": 57}, "notes_on_the_results": {"notes": ["By their coarse meshes of k-points, the list's energies can be several meV off.", "Spins are opposed in all of the Cr–Cr pairs at 2.49 Å and in none of the V2–V2 pairs at 2.55 Å.", "This is the lowest state found from 31 collinear starts. The list's distances and energies, per magnetic atom, are from rougher runs with fewer k-points, on one structure close to the final one. With the two compared states relaxed and with the full k-points, this state lies 19.1 meV per magnetic atom below the state without moments. The atoms that count as magnetic here are 3/5 of the V and all of the Cr."]}}